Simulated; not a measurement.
{"formula": "CsRbNpCl6", "space_group": "P-31c", "property": "relaxed structure and formation energy", "method": {"name": "r²SCAN+rVV10", "program": "dft", "known_error": "On compounds of Pa to Cm in our tests, with or without rVV10, it missed over 50 measured formation enthalpies by 0.07 to 0.08 eV per atom and 147 volumes by 2.2% on average."}, "notes": ["A learned potential took the relaxation's first steps, and DFT finished it. No distortion of lower symmetry was looked for, except any that an order of spins or orbitals brings, so the crystal may be unstable against one.", "The values with spin–orbit coupling rest on a further run, with no atom moved and the spins started along c. All the others leave it out. With Pa to Cm we haven't tested the coupling's effect on the formation energy against measurement, and it can differ much between functionals and between programs.", "The hull is built from a list of measured and predicted phases of these elements, in the same method. Most of those were relaxed by a learned potential and then loosely by DFT, which in a few left the potential's cell as it was.", "In our tests the cohesive energies of Th to Cm missed by up to 1 eV per atom.", "The formation energy is relative to bcc Cs, bcc Rb, α-Np and Cl₂ molecules.", "Our list of phases has no other structure of this formula, so none was compared.", "A partly filled 5f shell has several states in r²SCAN, and a calculation can end in one that is up to 0.1 eV per atom above the lowest, with another gap and another ranking of the magnetic orders.", "The moments on neptunium are the spins alone, without the orbital moment, which opposes the spin and is usually as large or larger. The real moments on neptunium, and their order, may be quite different, or they may vanish.", "Neptunium has no stable isotope, so this crystal is radioactive.", "With spin–orbit coupling a gap in r²SCAN+rVV10 is usually too narrow, so it needn't be nearer the real one than the gap without.", "r²SCAN+rVV10 can choose the wrong magnetic order, or give one to a crystal that really has none."], "caution": "Some of these results are doubtful; see the notes after them.", "values": {"formation_energy_eV_per_atom": -2.304, "energy_above_hull_meV_per_atom": 63, "cohesive_energy_eV_per_atom": 3.9, "band_gap_eV": 1.85, "gap_is_direct": true, "least_direct_gap_eV": 1.85, "density_g_per_cm3": 3.5, "volume_Å3_per_atom": 35.27, "magnetic_order": "ferromagnetic", "kind_of_order_is_decided_in_this_method": false, "net_moment_μB_per_formula_unit": 3.0, "formation_energy_with_spin_orbit_eV_per_atom": -2.302, "band_gap_with_spin_orbit_eV": 1.59, "dimensions_of_bonding": 3, "is_polar": false, "nearest_neighbours_Å": {"Np–Cl": 2.61, "Rb–Cl": 3.27, "Cs–Cl": 3.52}, "neighbours": {"Cs": "6 Cl at 3.52 Å", "Rb": "6 Cl at 3.27 Å", "Np": "6 Cl at 2.61 Å [NpCl₆ octahedron, angles 86 to 92°]", "Cl": "1 Np at 2.61 Å, 1 Rb at 3.27 Å and 1 Cs at 3.52 Å"}, "lowest_mixture_of_other_formulas": [{"formula": "Cs2NpCl6", "space_group": "P-3m1", "share_of_atoms": 0.5, "formation_energy_eV_per_atom": -2.399, "structure_is_by_analogy": true}, {"formula": "Rb2NpCl6", "space_group": "P6_3mc", "share_of_atoms": 0.5, "formation_energy_eV_per_atom": -2.336, "structure_is_by_analogy": true}], "energy_above_that_mixture_meV_per_atom": 63}, "structure": {"cell": {"a": 8.305, "c": 10.626}, "sites": [["Cs", "2c", "1/3", "2/3", 0.25], ["Rb", "2b", 0, 0, 0], ["Np", "2d", "2/3", "1/3", 0.25], ["Cl", "12i", 0.0808, 0.4008, 0.6116]], "relaxed_in": "r²SCAN+rVV10", "before_relaxation": {"source": "a calculated one from the Alexandria database", "space_group": "P-31c", "cell": {"a": 8.285, "c": 12.131}, "sites": [["Cs", "2c", "1/3", "2/3", 0.25], ["Rb", "2b", 0, 0, 0], ["Np", "2d", "2/3", "1/3", 0.25], ["Cl", "12i", 0.0786, 0.4017, 0.6266]]}}, "notes_on_the_results": {"notes": ["The magnetic order is undecided, since the lowest states are too close to rank with confidence. The spins lie 7.2 Å or more apart and hardly couple, so they would be paramagnetic at all but the lowest temperatures.", "The gap depends on the order: in r²SCAN+rVV10 and on the same k-points, another state, with opposed spins and no net moment, has a gap that is 0.07 eV wider.", "The band gap is direct, at Γ. Both edges of the gap belong to the majority spin. r²SCAN puts the filled 5f levels of neptunium too high and the empty ones too low, so the real gap may be much wider than r²SCAN's, as it was by 1.5 to 2 eV in our tests of three dioxides."]}, "run_times": {"relaxation_and_ground_state": ["The learned potential PET-OMat, first guess at the structure, which DFT may not use (18 atoms): 10 s on 4 vCPUs (AMD EPYC).", "r²SCAN+rVV10 single point, 6 runs (18 atoms): from 28 s (12 k-points, spin-polarised, light settings) to 2.1 min (18 k-points, spin-polarised) on 4 vCPUs, summing to 5.9 min.", "r²SCAN+rVV10 single point, 5 runs (spin-polarised, light settings): from 33 s (18 atoms, 32 k-points) to 68 s (36 atoms, 16 k-points) on 16 vCPUs (Intel Xeon), summing to 3.9 min.", "r²SCAN+rVV10 relaxation, 4 runs (18 atoms, spin-polarised): from 1.8 min (81 k-points, 2 steps) to 5.0 min (18 k-points, 12 steps) on 16 vCPUs (Intel Xeon), summing to 12 min.", "r²SCAN+rVV10 single point with band energies, 3 runs (18 atoms, spin-polarised): from 56 s (81 k-points, bands at 10 k-points) to 1.9 min (81 k-points, bands at 33 k-points) on 16 vCPUs (Intel Xeon), summing to 3.8 min.", "r²SCAN+rVV10+SOC single point with band energies, 2 runs (18 atoms, 12 k-points): 2.4 min (bands at 14 k-points) and 6.4 min (with a search for the band edges over many further k-points) on 16 vCPUs (Intel Xeon).", "Together these used 7.9 vCPU-hours."]}}